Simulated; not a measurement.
{"formula": "CeHf3O8", "space_group": "P1", "property": "lattice thermal conductivity", "of": {"temperature_K": 600}, "method": {"name": "the phonons' Boltzmann equation with three-phonon, four-phonon and isotope scattering, and wave-like tunnelling between branches, on forces from r²SCAN", "program": "The DFT code, phono3py 4.13 and FourPhonon 1.3, with our own scripts for the force constants", "known_error": "In our test of r²SCAN near 300 K on 7 crystals with such strongly damped phonons, it was typically a factor of 1.4 from the measured value, and mostly too low."}, "notes": ["The conductivity is the ordered model's. Scattering by disorder is left out, so the disordered alloy's may be several times lower, above all where it mixes unlike masses.", "The conductivity is a mean over directions, for the perfect lattice as it is at 0 K, whether or not that survives to this temperature.", "The force constants were fitted to the forces in 296 randomly displaced supercells, with Born charges found by perturbation theory with r²SCAN.", "The strongest bonds set the cubic forces' share, which says little of a loosely held atom.", "The carriers' medians are weighted by the heat that each mode carries, and that of the free path needn't be the product of the other two. These medians follow whichever modes still carry the heat, so more scattering can raise them.", "Branches are counted from the lowest at each wavevector.", "The phonons' mesh has 729 wavevectors, and a listed mode's share of the heat is that of all its equivalent wavevectors together. The modes nearest Γ also stand for the longer waves that the mesh misses, so their shares, and those of the lowest frequencies, depend on the mesh.", "Tunnelling between branches is in the conductivity, and is left out of the shares of the heat and of the medians. Tunnelling isn't calculated again for any figure in grains, with one isotope or without four-phonon scattering.", "The grains' walls are taken to scatter every phonon.", "Wavevectors q are in the reciprocal axes of the conventional cell.", "The values leave out spin–orbit coupling.", "The remaining notes are on the crystal's structure and ground state.", "The gap in r²SCAN is typically 20 to 30% too narrow, by our tests.", "With spin–orbit coupling a gap in r²SCAN is usually too narrow, so it needn't be nearer the real one than the gap without."], "caution": "Some of these results are doubtful; see the notes after them.", "structure": {"cell": {"a": 5.154, "b": 5.175, "c": 5.311, "alpha": 91.42, "beta": 90.39, "gamma": 91.58}, "sites": [["Ce", "1a", 0, 0, 0], ["Hf", "1a", 0.0246, 0.5139, 0.4563], ["Hf", "1a", 0.4815, 0.5132, 0.9538], ["Hf", "1a", 0.4838, 0.0194, 0.513], ["O", "1a", 0.2192, 0.2694, 0.705], ["O", "1a", 0.244, 0.7559, 0.74], ["O", "1a", 0.2951, 0.7592, 0.2535], ["O", "1a", 0.2996, 0.2706, 0.2233], ["O", "1a", 0.6626, 0.1782, 0.8456], ["O", "1a", 0.7218, 0.6904, 0.6495], ["O", "1a", 0.8116, 0.6293, 0.1434], ["O", "1a", 0.8166, 0.1615, 0.365]], "relaxed_in": "r²SCAN", "starting_structure": "an ordered model of a disordered alloy, made by putting other elements into a structure from the Materials Project or the Crystallography Open Database and relaxing it with the learned potential PET-OMat"}, "values": {"conductivity_W_per_m_K": 2.9, "conductivity_by_axis_W_per_m_K": {"a": 2.8, "b": 3.0, "c": 2.8}, "principal_conductivities_W_per_m_K": [2.6, 2.9, 3.1], "isotopically_pure_conductivity_W_per_m_K": 2.9, "conductivity_in_100_nm_grains_W_per_m_K": 2.5, "lattice_thermal_diffusivity_mm2_per_s": 0.87, "isochoric_heat_capacity_MJ_per_m3_K": 3.27, "heat_carriers": {"median_free_path_nm": 11, "median_speed_km_per_s": 2.7, "median_lifetime_ps": 3.5, "percent_of_heat_capacity_that_carries_half_the_heat": 0.82}, "frequency_below_which_heat_is_carried_cm-1": {"50%": 63, "90%": 329}, "percent_of_heat_by_frequency_cm-1": {"0 to 50": 37, "50 to 100": 30, "100 to 150": 11, "150 to 200": 6, "200 to 250": 3, "250 to 300": 2, "300 to 350": 3, "350 to 400": 3, "400 to 450": 2, "over 450": 5}, "percent_of_heat_by_branch": {"1": 19, "2": 27, "3": 20, "4": 2, "5": 2, "6": 2, "7 to 36": 28}, "modes_that_carry_the_most_heat": [{"branch": 3, "at": "q = (0, 1/9, 0)", "equivalent_wavevectors": 2, "frequency_cm-1": 45, "speed_km_per_s": 6.2, "lifetime_ps": 13, "percent_of_heat": 3.7}, {"branch": 3, "at": "q = (1/9, 0, 0)", "equivalent_wavevectors": 2, "frequency_cm-1": 46, "speed_km_per_s": 6.2, "lifetime_ps": 13, "percent_of_heat": 3.6}, {"branch": 3, "at": "q = (0, 0, 1/9)", "equivalent_wavevectors": 2, "frequency_cm-1": 43, "speed_km_per_s": 6.0, "lifetime_ps": 9.3, "percent_of_heat": 2.3}, {"branch": 2, "at": "q = (0, 1/9, 0)", "equivalent_wavevectors": 2, "frequency_cm-1": 21, "speed_km_per_s": 2.9, "lifetime_ps": 26, "percent_of_heat": 1.6}, {"branch": 2, "at": "q = (0, 1/9, 1/9)", "equivalent_wavevectors": 2, "frequency_cm-1": 36, "speed_km_per_s": 3.4, "lifetime_ps": 20, "percent_of_heat": 1.4}, {"branch": 2, "at": "q = (0, 0, 1/9)", "equivalent_wavevectors": 2, "frequency_cm-1": 23, "speed_km_per_s": 3.3, "lifetime_ps": 18, "percent_of_heat": 1.4}, {"branch": 2, "at": "q = (1/9, 1/9, 0)", "equivalent_wavevectors": 2, "frequency_cm-1": 35, "speed_km_per_s": 3.1, "lifetime_ps": 22, "percent_of_heat": 1.3}, {"branch": 1, "at": "q = (1/9, 0, 0)", "equivalent_wavevectors": 2, "frequency_cm-1": 22, "speed_km_per_s": 3.0, "lifetime_ps": 20, "percent_of_heat": 1.3}], "heat_capacity_weighted_anharmonic_linewidth_percent_of_frequency": 5.5, "cubic_forces_at_classical_thermal_displacements_percent_of_harmonic": 18, "four_phonon_percent_of_heat_carrying_phonons_scattering": 10, "tunnelling_percent_of_conductivity": 27}, "ground_state": {"method": "r²SCAN", "program": "dft", "energy_above_hull_meV_per_atom": 56, "magnetic_order": "none"}, "notes_on_the_results": {"notes": ["The direction of the lowest principal value lies 43° from c.", "The conductivity would be 9% higher without four-phonon scattering, and unchanged in the relaxation-time approximation.", "Our own correction for the longest sound waves, which phono3py's mesh samples poorly, gives 10% of the conductivity.", "At 600 K its phonons are strongly damped. Heat then also shifts their frequencies, which is left out, and can change the value by a third or more.", "A separate calculation of its harmonic spectrum, by frozen waves, found no imaginary mode at its own wavevectors."]}, "run_times": {"this_property": ["Drawing of randomly displaced supercells: 3 s on 4 vCPUs (AMD EPYC).", "r²SCAN single point, 64 runs: from 17 s (60 atoms, 2×2×2 k-mesh) to 50 s (60 atoms, 12 k-points) on 16 vCPUs (AMD EPYC), summing to 34 min.", "r²SCAN single point, 236 runs: from 28 s (36 atoms, 6 k-points) to 2.1 min (60 atoms, 6 k-points) on 4 vCPUs (AMD EPYC), summing to 4.1 h.", "r²SCAN DFPT permittivity and Born charges with their ground state (12 atoms, 108 k-points, 144-point k-mesh for the field's response in a reduced basis): 2.2 min on 16 vCPUs (AMD EPYC).", "phono3py and FourPhonon, phonon Boltzmann transport with three-phonon scattering and randomly sampled four-phonon processes, after a fit of force constants to given forces (12 atoms, 729 three-phonon q-points): 18 min on 16 vCPUs (AMD EPYC).", "Together these used 31 vCPU-hours."]}}